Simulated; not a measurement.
{"formula": "PuSbTe", "space_group": "P4/nmm", "property": "surface energy and work function", "of": {"face": "(1 0 1)", "termination": "Te, with Sb at 0.52 Å beneath it as cut"}, "method": {"name": "r²SCAN+rVV10 on a slab", "program": "dft", "known_error": "In our r²SCAN tests on four faces of Fe and Ni, work functions were 0.25 to 1.0 eV too low, and Fe's mean surface energy matched measurement; other magnets' are untested."}, "notes": ["The slab was started in the crystal's magnetic order, and no other was tried at the face.", "Its f electrons can settle in other orbitals than the crystal's, which isn't checked directly. In our tests that moved a metal's surface energy by about 0.1 J/m², and made an oxide's far too high.", "The surface stress is rough: in our test on one face of a metal, it went from 0.8 to 1.9 N/m with the mesh and the thickness.", "The moments are sizes, for each element's outermost atoms, however deep those lie. Each is within a sphere whose radius is about 0.4 of its atom's shortest bond, so a change in that bond at the face changes the value by that alone.", "The cut breaks 9.1 Pu–Te (3.16 Å), 4.5 Pu–Sb (3.35 Å) and 4.5 Sb–Sb (3.06 Å) bonds per nm², for the two new faces together.", "The slab is bare and stoichiometric. A learned potential (PET-OMat) chose its cut and starting positions, from which r²SCAN+rVV10 relaxed it. A reconstruction may have been missed, and no other thickness was tried.", "The values leave out spin–orbit coupling.", "The remaining notes are on the crystal's structure and ground state.", "A partly filled 5f shell has several states in r²SCAN, and a calculation can end in one that is up to 0.1 eV per atom above the lowest, with another gap and another ranking of the magnetic orders. In our tests, r²SCAN's volumes for metals with moments on plutonium ran from 6% too small to 10% too large.", "The ground state's moments on plutonium are the spins alone, without the orbital moments that spin–orbit coupling brings. The real moments on plutonium, and their order, may be quite different, and in many such metals they vanish.", "DFT can miss strong correlation in the 5f bands of plutonium, so the real states at the Fermi level may be quite different.", "r²SCAN+rVV10 can give a metal moments that are too large, or that the real one lacks, and can choose the wrong order."], "caution": "Some of these results are doubtful; see the notes after them.", "values": {"surface_energy_J_per_m2": 0.89, "work_function_eV": 4.9, "tensile_surface_stress_averaged_over_directions_N_per_m": 1.1, "outer_atoms_move_out_from_slab_middle_A": {"Te": 0.08}, "moment_within_spheres_of_topmost_atoms_μB": {"Pu": 5.04}, "their_moment_within_spheres_in_the_crystal_μB": {"Pu": 4.97}}, "structure": {"origin_choice": 2, "cell": {"a": 4.324, "c": 9.202}, "sites": [["Pu", "2c", 0.25, 0.25, 0.2778], ["Sb", "2a", 0.75, 0.25, 0], ["Te", "2c", 0.25, 0.25, 0.6337]], "relaxed_in": "r²SCAN+rVV10", "starting_structure": "a calculated one from the Materials Project", "slab": {"atoms": 36, "thickness_A": 11.7, "surface_cell": {"a": 4.32, "b": 20.34, "gamma": 90.0}}}, "ground_state": {"method": "r²SCAN+rVV10", "program": "dft", "energy_above_hull_meV_per_atom": 0, "magnetic_order": "antiferromagnetic"}, "notes_on_the_results": {"notes": ["The final run lies 0.04 J/m² above the end of the relaxation, so it may be in another state of its spins or orbitals, in which the atoms weren't relaxed.", "The final run leaves forces of up to 0.10 eV/Å, so the moves are rough."]}, "run_times": {"this_property": ["The learned potential PET-OMat, first guess at the structure, which DFT may not use (12 atoms): 7 s on 4 vCPUs (AMD EPYC).", "The learned potential PET-OMat, screening and relaxations of candidate slabs, 3 runs (at most 96 atoms): from 46 s (1 face) to 2.6 min (12 faces) on 16 vCPUs (AMD EPYC), summing to 4.4 min.", "r²SCAN+rVV10 relaxation in a fixed cell, 3 runs (spin-polarised, cell with vacuum): from 2.0 min (12 atoms, 81 k-points, 4 steps) to 2.1 h (36 atoms, 18 k-points, 5 steps) on 16 vCPUs (Intel Xeon), summing to 2.6 h.", "r²SCAN+rVV10 relaxation in a fixed cell (36 atoms, 18 k-points, spin-polarised, cell with vacuum, 4 steps): 70 min on 32 vCPUs (Intel Xeon).", "r²SCAN+rVV10 single point, 4 runs (12 atoms, spin-polarised): from 36 s (585 k-points) to 3.7 min (663 k-points) on 16 vCPUs, summing to 7.3 min.", "r²SCAN+rVV10 single point, 3 runs (36 atoms, 39 k-points, spin-polarised, cell with vacuum): 60 min to 3.2 h each on 32 vCPUs (Intel Xeon), summing to 5.3 h.", "r²SCAN+rVV10 single point, with its SCF unconverged, 3 runs (36 atoms, 39 k-points, spin-polarised, cell with vacuum): 12 to 75 min each on 16 vCPUs, summing to 2.0 h.", "r²SCAN+rVV10 relaxation in a fixed cell, with its SCF unconverged (36 atoms, 18 k-points, spin-polarised, cell with vacuum): 30 min on 16 vCPUs (Intel Xeon).", "Together these used 289 vCPU-hours.", "These runs were for 4 cuts of its faces together."]}}